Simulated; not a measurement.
{"reaction": "[HfF₅(H₂O)₂]⁻ + F⁻ ⇌ [HfF₆]²⁻ + 2 H₂O", "what": "Binding of F⁻, to give Hf(IV) with 6 × fluoride, at a net charge of −2", "ligand": {"name": "fluoride", "as_a_neutral_molecule": "HF", "SMILES_without_its_movable_protons,_and_with_its_donors_numbered": "[F-:1]"}, "about": "An equilibrium in water at 25 °C and infinite dilution, of the sort that decides what wet etches, cleans and polishes dissolve and keep in solution. A complex here has one central atom, and is given in its lowest form found, with whatever number of bound waters that has. Ions and ligands are crossed to fill series, so many of these species would really precipitate, polymerise or react further, or form too slowly to be seen, and none of that is considered.", "series": ["Binding of F⁻, to give M(IV) with 6 × fluoride, at a net charge of −2", "Binding of L, with a charge of −1, to give Hf(IV) with 6 × L, at a net charge of −2", "Binding of F⁻, to give Hf(IV) with n × fluoride, at a net charge of +4 − n"], "method": {"solvent": "There are two models of the water, both inside a continuum. The fuller one gives each solute 12 explicit outer waters, beyond any that are bound to its centre. The other has no outer waters. The continuum has no hydrogen bonds, and hydrates small or highly charged ions too weakly, so without outer waters a reaction that neutralises charge is often too favourable by many powers of ten.", "structures": "The learned potential OrbMol-v2, with a cheap continuum and corrections from DFT, searched the number of bound waters, the donors, the protons' places, the shape and the conformation. The lowest forms were then relaxed in B3LYP-D4 by PySCF, in C-PCM water with SMD's radii, with def2-SVP on H to F, def2-TZVP on heavier atoms (less the main groups' f functions), and diffuse functions on N, chalcogens and halogens. They were ranked by their free energy in ωB97M-V, the main method, less 8 kJ/mol for each bound water, which is our estimate of its gain from outer waters. The lowest was given outer waters, as were any close second and any likely form with one or two more bound waters, which may last only among outer ones. The lowest of those was then taken, by that method and the potential's vibrations, or by DFT's own where those were in doubt. It's used in every method. The model with no outer waters uses the form from which that cluster was begun, which needn't be its own lowest. Except under its clusters, a species is described below as it is with no outer waters.", "outer_waters": "The learned potential searched about 250 arrangements of the outer waters on that form, and B3LYP-D4 relaxed the whole of the likeliest cluster in which the solute keeps its protons and ligands. Its vibrations are from one-sided differences of DFT's forces, less the potential's estimate of their anharmonic error. A solute X has the chemical potential of X(H₂O)₁₂, less that of (H₂O)₁₂ at a twelfth of the liquid's concentration. One minimum so stands for the liquid's many arrangements. Bound waters may come off as it relaxes, which leaves more than 12 outer ones, and those further ones are subtracted at water's own chemical potential. The solute's conformation isn't searched again among the waters, so it may keep an inner hydrogen bond that they would really open. A free ligand, or an ion with only water's ligands, usually has the mean of two or three independent searches. Any CCSD(T) value with outer waters is ωB97M-V's, plus what CCSD(T) changes in the reaction without them, in which each proton is for this counted as H₃O⁺ less H₂O. There is none if a species has another form among the waters.", "free_energies": "All methods share the terms for nuclear motion: a rigid rotor with B3LYP-D4's unscaled harmonic vibrations, from differences of its forces, with Grimme's free-rotor entropy for modes under about 100 cm⁻¹. Small imaginary wavenumbers, which waters' nearly free turns often give, count as real. The terms include the spin's multiplicity and the symmetry number, which for a complex and its clusters is that of its donors on the nearest ideal polyhedron, halved if it's chiral and its ligand isn't. A linear complex has the whole molecule's, if that is larger. Other forms, conformers and orbital degeneracy aren't counted. Solutes are at 1 mol/L, and water is the pure liquid.", "stand_ins": "So it searched again, with a closed-shell element standing in for the centre, for the forms and outer waters of [HfF₅(H₂O)₂]⁻, and for the forms and outer waters of [HfF₆]²⁻. DFT relaxed both results with the real element, and the second was taken if it was clearly lower or a new form.", "energies": "Final energies are single points by PySCF, in the def2-TZVPD basis with density fitting, in SMD's continuum of water at 25 °C, with SMD18's radii for Br and I and at least 2 Å for each metal. Elements past Kr have def2's scalar-relativistic core potentials, and there is no other relativity, no spin–orbit coupling and no counterpoise correction. The second continuum is C-PCM, with 1.2 times the van der Waals radii (1.32 Å for H, and at least 2.4 Å for metals) and no surface tensions. The values in a vacuum are on the same structures. There most ions with two or more negative charges don't bind their last electrons, which only the basis holds in. CCSD(T) is a composite estimate of its basis limit in a vacuum, with ωB97M-V's solvation energy added: Hartree–Fock in quadruple zeta, MP2's correlation extrapolated from triple and quadruple zeta (both by PySCF), and Psi4's DLPNO-CCSD(T) less its local MP2 in triple zeta, with its normal cut-offs, but for a tight one on pairs and looser ones on triples. The bases are jun-cc-pV(n+d)Z for H, B to F and Al to Cl, cc-pwCVnZ for the d block, and aug-cc-pwCVnZ less its highest diffuse shell for the heavier p block, with core potentials from Cu on. The d block's outer cores and the heavier p block's d shells are correlated, and other cores are frozen. On 14 small reactions of ours, the local approximation was 0.014 eV (0.6% of their mean size) from canonical CCSD(T) on average, and at most 0.04 eV (3%), and bound every complex a little too weakly.", "water": "With outer waters, a water molecule's chemical potential is the step from (H₂O)₁₂ to (H₂O)₁₃, by the means of about 16 searches of each. Without them, it's that of one molecule in the continuum, at 55.34 mol/L.", "properties": "Charges, spins and Wiberg's bond orders are of ωB97M-V's orbitals in SMD, in intrinsic atomic orbitals that are built on the free atoms' Hartree–Fock orbitals. The frontier levels are that calculation's too, where the lowest empty one is often a diffuse state, and the dipole is about the centre of mass.", "tests": "Of 464 species that were searched again with twice the starts, 13 came out over 14 kJ/mol lower with outer waters, which is 2.5 powers of ten in a constant, and 13 as much higher. The largest fall was 25 kJ/mol. Of 925 searches of outer waters on ions that had several, 1 ended over 25 kJ/mol above their middle one, or the lower of two. Such a stray is left out, but wouldn't be noticed in a complex with a ligand, which nearly always has only one. In 189 reactions with no outer waters, ωB97M-V/def2-QZVPPD was 2.9 kJ/mol from the main method on average (4.2% of their free energies' mean size). In 189 reactions with no outer waters, ωB97M-V by Psi4 was 0.9 kJ/mol from the main method on average (1.3% of their free energies' mean size).", "runs": "The runs below include those on rival forms, whose warnings needn't apply to the forms that are used."}, "results": [{"model": "with 12 outer waters", "equation": "[HfF₅(H₂O)₂]⁻ + F⁻ ⇌ [HfF₆]²⁻ + 2 H₂O", "known_error": "Against 553 binding constants that were measured, or follow from measured constants, ωB97M-V's values with 12 outer waters were 2.5 powers of ten off on average (50% of their mean size), with a mean error of +1.8. The other methods' average misses were: PBE0-D3(BJ) 3.3, r²SCAN-D4 2.9, CCSD(T) 2.5 (on 131). Between like-charged cases that differ only in the ion or the ligand, the 2741 changes were off by 67% of their measured mean size, and 92% of the 1754 of a power of ten or more had the right sign. Within one oxidation state, the 2708 changes were off by 67% of their measured mean size, and 92% of the 1736 of a power of ten or more had the right sign. The check of ωB97M-V, whose marks were 2 powers of ten, 50% and 85%, was missed. For the 270 with a ligand that we class, like this one, as binding by one donor, the mean error was +0.3, with a standard deviation of 1.9. For the 12 with this case's charges, the mean error was −0.8, with a standard deviation of 2.0. For the 44 with this ligand, the mean error was +0.1, with a standard deviation of 1.5. Too few have this ion to give an error for those.", "scatter": "Independent searches of one solute's outer waters scatter by about 6 kJ/mol, which here is a standard deviation of about 1.5 in the value.", "log₁₀ K of binding": {"ωB97M-V": 2.1, "PBE0-D3(BJ)": 4.1, "r²SCAN-D4": 1.9, "CCSD(T)": 3.9}, "agreement": "The 4 methods agree in sign, and span 2.2, or 105% of ωB97M-V's value. They share the structures and the model of the water, whose errors aren't in that spread."}, {"model": "with no outer waters", "equation": "[HfF₅(H₂O)₂]⁻ + F⁻ ⇌ [HfF₆]²⁻ + 2 H₂O", "known_error": "Against 553 binding constants that were measured, or follow from measured constants, ωB97M-V's values with no outer waters were 9.3 powers of ten off on average (185% of their mean size), with a mean error of +9.3. The other methods' average misses were: PBE0-D3(BJ) 10.0, r²SCAN-D4 10.1, LC-ωPBE-D3(BJ) 10.4, CCSD(T) 9.1 (on 188). Between like-charged cases that differ only in the ion or the ligand, the 2741 changes were off by 121% of their measured mean size, and 93% of the 1754 of a power of ten or more had the right sign. Within one oxidation state, the 2708 changes were off by 120% of their measured mean size, and 93% of the 1736 of a power of ten or more had the right sign. The check of ωB97M-V, whose marks were 2 powers of ten, 50% and 85%, was missed. For the 270 with a ligand that we class, like this one, as binding by one donor, the mean error was +6.9, with a standard deviation of 5.1. For the 12 with this case's charges, the mean error was +3.5, with a standard deviation of 5.4. For the 44 with this ligand, the mean error was +14.4, with a standard deviation of 3.7. Too few have this ion to give an error for those.", "log₁₀ K of binding": {"ωB97M-V": 19.9, "PBE0-D3(BJ)": 21.1, "r²SCAN-D4": 20.3, "LC-ωPBE-D3(BJ)": 20.8, "CCSD(T)": 21.7}, "agreement": "The 5 methods agree in sign, and span 1.8, or 9% of ωB97M-V's value. They share the structures and the model of the water, whose errors aren't in that spread.", "in_another_continuum": {"ωB97M-V in C-PCM": 20.0}}], "free_energy's_parts_kJ_per_mol": {"ωB97M-V energy in a vacuum": 106.1, "ωB97M-V SMD solvation": -191.6, "B3LYP-D4 nuclear motion, with spin and symmetry": -28.0, "total with no outer waters": -113.4, "ωB97M-V change to the model with outer waters": 101.6, "total with 12 outer waters": -11.8}, "species": [{"species": "[HfF₅(H₂O)₂]⁻", "spin": "singlet", "coordination_number": 7, "shape": "pentagonal bipyramidal", "opposite_each_other": ["F and F", "F and H₂O", "F and H₂O"], "bonds_to_the_centre": [{"donor": "F", "B3LYP-D4_lengths_Å": [2.021, 2.021, 2.034, 2.034, 2.056], "ωB97M-V_bond_orders": [0.61, 0.6, 0.59, 0.59, 0.54]}, {"donor": "H₂O", "B3LYP-D4_lengths_Å": [2.351, 2.353], "ωB97M-V_bond_orders": [0.3, 0.3]}], "ωB97M-V_charges_e": {"Hf": 1.84, "F, on average": -0.63, "H₂O, on average": 0.17}, "most_positive_proton": {"on": "O", "ωB97M-V_charge_e": 0.431, "B3LYP-D4_bond_length_Å": 0.97}, "ωB97M-V_levels_eV": {"highest filled": -11.881, "lowest empty": 0.815}, "ωB97M-V_dipole_D": 5.59, "ωB97M-V_SMD_solvation_energy_kJ_per_mol": -321.4, "CCSD_T1_diagnostic": 0.0146, "B3LYP-D4_zero_point_energy_kJ_per_mol": 150.5, "symmetry_number": 2, "searched": {"relaxations by the learned potential": 704, "constitutions ranked by DFT": 24, "forms that DFT began to relax": 19}, "other_forms": [{"form": "[HfF₅(H₂O)]⁻", "spin": "singlet", "shape": "octahedral", "donors": {"F": 5, "H₂O": 1}, "free_energy_above_it_with_no_outer_waters_kJ_per_mol": {"ωB97M-V": -18.3, "PBE0-D3(BJ)": -25.7, "r²SCAN-D4": -16.8, "LC-ωPBE-D3(BJ)": -26.2}}], "forms_compared_with_outer_waters": {"about": "Each is from its own search, and as DFT left it. Their free energies are by ωB97M-V and the learned potential's vibrations, and are unsure by about 10 kJ/mol. ", "forms": [{"form": "[HfF₅(H₂O)₂]⁻", "spin": "singlet", "shape": "pentagonal bipyramidal", "donors": {"F": 5, "H₂O": 2}, "free_energy_kJ_per_mol": 0}, {"form": "[HfF₅(H₂O)]⁻", "spin": "singlet", "shape": "octahedral", "donors": {"F": 5, "H₂O": 1}, "free_energy_kJ_per_mol": 8}]}, "its_clusters_with_outer_waters": [{"hydrogen_bonds_given_to_the_outer_waters": 4, "hydrogen_bonds_taken_from_them": 7, "ωB97M-V_charge_on_them_e": -0.05, "B3LYP-D4_bonds_to_the_centre_Å": {"F": [2.029, 2.052, 2.055, 2.06, 2.086], "H₂O": [2.245, 2.261]}, "ωB97M-V_chemical_potential_less_that_with_no_outer_waters_kJ_per_mol": -32.1}]}, {"species": "F⁻", "spin": "singlet", "ωB97M-V_most_negative_donor's_charge_e": -1.0, "ωB97M-V_levels_eV": {"highest filled": -10.196, "lowest empty": 3.901}, "ωB97M-V_dipole_D": 0.0, "ωB97M-V_SMD_solvation_energy_kJ_per_mol": -358.7, "CCSD_T1_diagnostic": 0.0207, "B3LYP-D4_zero_point_energy_kJ_per_mol": 0.0, "symmetry_number": 1, "its_clusters_with_outer_waters": [{"hydrogen_bonds_given_to_the_outer_waters": 0, "hydrogen_bonds_taken_from_them": 5, "ωB97M-V_charge_on_them_e": -0.36, "ωB97M-V_chemical_potential_less_that_with_no_outer_waters_kJ_per_mol": -73.5}, {"hydrogen_bonds_given_to_the_outer_waters": 0, "hydrogen_bonds_taken_from_them": 4, "ωB97M-V_charge_on_them_e": -0.35, "ωB97M-V_chemical_potential_less_that_with_no_outer_waters_kJ_per_mol": -68.4}, {"hydrogen_bonds_given_to_the_outer_waters": 0, "hydrogen_bonds_taken_from_them": 4, "ωB97M-V_charge_on_them_e": -0.33, "ωB97M-V_chemical_potential_less_that_with_no_outer_waters_kJ_per_mol": -70.5}]}, {"species": "[HfF₆]²⁻", "spin": "singlet", "coordination_number": 6, "shape": "octahedral", "bonds_to_the_centre": [{"donor": "F", "B3LYP-D4_lengths_Å": [2.032, 2.032, 2.032, 2.032, 2.033, 2.033], "ωB97M-V_bond_orders": [0.59, 0.59, 0.59, 0.59, 0.59, 0.58]}], "ωB97M-V_charges_e": {"Hf": 1.85, "F, on average": -0.64}, "ωB97M-V_levels_eV": {"highest filled": -11.997, "lowest empty": 1.024}, "ωB97M-V_dipole_D": 0.01, "ωB97M-V_SMD_solvation_energy_kJ_per_mol": -810.1, "CCSD_T1_diagnostic": 0.0153, "B3LYP-D4_zero_point_energy_kJ_per_mol": 25.3, "B3LYP-D4_symmetric_stretch_of_the_bonds_to_the_centre_cm⁻¹": 547, "symmetry_number": 24, "searched": {"relaxations by the learned potential": 704, "constitutions ranked by DFT": 14, "forms that DFT began to relax": 2}, "B3LYP-D4_harmonic_wavenumbers_cm⁻¹": "101 109 110 163 166 167 203 205 206 448 449 449 456 456 547", "B3LYP-D4_atoms_Å": "Hf 0.000 0.000 0.000; F -0.988 -1.177 -1.331; F 1.678 -0.118 -1.141; F -0.584 1.651 -1.032; F -1.677 0.120 1.141; F 0.988 1.177 1.331; F 0.582 -1.653 1.029", "its_clusters_with_outer_waters": [{"hydrogen_bonds_given_to_the_outer_waters": 0, "hydrogen_bonds_taken_from_them": 8, "ωB97M-V_charge_on_them_e": -0.37, "B3LYP-D4_bonds_to_the_centre_Å": {"F": [2.0, 2.023, 2.024, 2.046, 2.05, 2.056]}, "ωB97M-V_chemical_potential_less_that_with_no_outer_waters_kJ_per_mol": -19.4}], "the_first_cluster's_B3LYP-D4_atoms_Å": "Hf 0.000 0.000 0.000; F -1.753 -0.824 -0.673; F 0.782 -0.340 -1.836; F -0.683 1.817 -0.482; F -0.892 0.007 1.842; F 1.684 0.851 0.730; F 0.791 -1.821 0.532; O 1.211 -4.315 -0.405; H 1.914 -4.700 0.168; H 1.108 -3.400 -0.067; O 0.181 -2.711 4.410; H 0.236 -1.734 4.516; H -0.544 -2.822 3.748; O -2.104 -3.201 -1.985; H -2.125 -2.337 -1.527; H -1.205 -3.204 -2.387; O 2.301 -2.685 2.650; H 1.793 -2.383 1.867; H 1.598 -2.795 3.340; O 3.108 -5.058 1.507; H 2.812 -5.806 2.048; H 2.856 -4.252 2.024; O -1.819 -2.694 2.470; H -1.675 -3.303 1.705; H -1.585 -1.804 2.149; O -1.485 -4.528 0.404; H -0.523 -4.620 0.228; H -1.813 -4.120 -0.431; O -0.252 1.978 6.192; H -0.033 1.298 5.509; H -0.485 1.466 6.981; O 0.372 0.098 4.284; H -0.160 0.139 3.462; H 1.304 0.150 3.955; O 2.872 0.043 3.095; H 2.547 0.386 2.237; H 2.826 -0.933 2.988; O -2.981 0.295 -2.901; H -2.553 -0.085 -2.109; H -3.073 -0.457 -3.505; O 0.570 -2.971 -2.851; H 0.699 -2.053 -2.537; H 0.951 -3.527 -2.141"}], "run_times": ["a search by a learned potential (OrbMol-v2, with a cheap continuum), with single points by B3LYP-D4 in C-PCM water in PySCF, 3 runs (3 to 15 atoms): 18 to 154 s each on 8 vCPUs (AMD EPYC).", "relaxation of the likeliest forms by B3LYP-D4 in C-PCM water, in PySCF, 2 runs (12 to 15 atoms): 84 to 369 s each on 8 vCPUs (AMD EPYC).", "a search by a learned potential (OrbMol-v2, with a cheap continuum), with single points and forces by B3LYP-D4 in C-PCM water in PySCF, 2 runs (13 to 15 atoms): 105 to 136 s each on 8 vCPUs (AMD EPYC).", "a search by a learned potential (OrbMol-v2, with a cheap continuum and a closed-shell stand-in for the centre), with single points and forces by B3LYP-D4 in C-PCM water in PySCF, 4 runs (10 to 15 atoms): 69 to 124 s each on 8 vCPUs (AMD EPYC, Intel Xeon).", "relaxation of the likeliest forms by B3LYP-D4 in C-PCM water, in PySCF, 4 runs (3 to 9 atoms): 17 to 223 s each on 4 vCPUs (AMD EPYC).", "vibrations by B3LYP-D4 in C-PCM water, in PySCF, 3 runs (3 to 9 atoms): 5 to 197 s each on 4 vCPUs (AMD EPYC).", "def2-TZVPD single points in PySCF, in four functionals in SMD water, and in ωB97M-V also in C-PCM and a vacuum, 8 runs (1 to 12 atoms): 8 to 282 s each on 4 vCPUs (AMD EPYC, Intel Xeon).", "vibrations by B3LYP-D4 in C-PCM water, in PySCF (12 atoms): 150 s on 16 vCPUs (Intel Xeon).", "a search for forms with more bound waters by a learned potential (OrbMol-v2, with a cheap continuum), with single points by B3LYP-D4 in C-PCM water in PySCF, 2 runs (13 to 15 atoms): 40 to 45 s each on 8 vCPUs (AMD EPYC, Intel Xeon).", "a search of outer waters by a learned potential (OrbMol-v2, with a cheap continuum), 6 runs (37 to 48 atoms): 409 to 900 s each on 32 vCPUs (AMD EPYC, Intel Xeon).", "relaxation with outer waters by B3LYP-D4 in C-PCM water, in PySCF, 9 runs (37 to 48 atoms): 219 to 1,174 s each on 16 vCPUs (AMD EPYC, Intel Xeon).", "a search of outer waters by a learned potential (OrbMol-v2, with a cheap continuum), with a closed-shell stand-in for the centre, 3 runs (43 to 48 atoms): 948 to 1,009 s each on 32 vCPUs (AMD EPYC, Intel Xeon).", "def2-TZVPD single points in PySCF, in three functionals in SMD water, 3 runs (43 to 48 atoms): 722 to 847 s each on 16 vCPUs (AMD EPYC).", "vibrations with outer waters by B3LYP-D4 in C-PCM water, in PySCF, 6 runs (37 to 48 atoms): 590 to 1,953 s each on 32 vCPUs (AMD EPYC, Intel Xeon).", "single point by B3LYP-D4 in C-PCM water, in PySCF (1 atoms): 10 s on 4 vCPUs (AMD EPYC).", "def2-TZVPD single points in PySCF, in three functionals in SMD water, 3 runs (37 atoms): 510 to 528 s each on 8 vCPUs (AMD EPYC)."]}